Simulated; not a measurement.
{"formula": "Rb3KZn2F9", "space_group": "P-3m1", "property": "plasma frequency and Fermi velocity", "method": {"name": "r²SCAN", "program": "The DFT code and BoltzTraP2 26.3.1", "known_error": "In our tests on 28 metals, its plasma frequencies missed the measured ones by 13% in the median and were mostly too high, most of all in the magnets Fe and FeSn, at 1.7 and 2.6 times the measured."}, "notes": ["BoltzTraP2 interpolated the bands from 290 irreducible k-points. The sums over the Fermi surface are at 300 K, without spin–orbit coupling. The plasma frequency is Drude's, unscreened. All electrons are taken to have one mean free path λ, which isn't calculated. Correlations that make electrons heavier are left out.", "These are the figures of the magnetic order that is given, and can change much with that order.", "The remaining notes are on the crystal's structure and ground state.", "Without a U, r²SCAN can turn an insulating oxide or halide with moments into a metal.", "r²SCAN can give a metal moments that are too large, or that the real one lacks, and can choose the wrong order."], "caution": "The crystal's structure or ground state is in some doubt; see the notes after the results.", "structure": {"cell": {"a": 5.987, "c": 7.655}, "sites": [["Rb", "1a", 0, 0, 0], ["Rb", "2d", "1/3", "2/3", 0.3308], ["K", "1b", 0, 0, 0.5], ["Zn", "2d", "1/3", "2/3", 0.853], ["F", "3e", 0.5, 0, 0], ["F", "6i", 0.1811, 0.8189, 0.7086]], "relaxed_in": "r²SCAN", "starting_structure": "a calculated one from the Alexandria database"}, "values": {"plasma_frequency_eV": 0.64, "rms_fermi_velocity_1e5_m_per_s": 0.96, "resistivity_times_mean_free_path_1e-16_ohm_m2": 128, "lowest_plasma_frequency_eV": 0.46, "highest_plasma_frequency_eV": 0.71, "resistivity_times_mean_free_path_along_best_axis_1e-16_ohm_m2": 110, "resistivity_times_mean_free_path_along_worst_axis_1e-16_ohm_m2": 189, "spin_polarisation_of_current_percent": -100}, "ground_state": {"method": "r²SCAN", "program": "dft", "energy_above_hull_meV_per_atom": 11, "magnetic_order": "ferromagnetic", "kind_of_order_is_decided_in_this_method": false}, "notes_on_the_results": {"notes": ["The plasma frequency is 0.71 eV in the ab plane and 0.46 along c, with a root mean square of 0.64.", "The resistivity times λ is 110 × 10⁻¹⁶ Ω m² in the ab plane and 189 along c, with a harmonic mean of 128.", "The mean plasma frequency is 0.00 eV for the majority spin and 0.64 eV for the minority spin, which add in squares. In these sums the two spins have 0.00 and 0.27 states per eV and atom. With one relaxation time, the current's spin polarisation is 100%, in favour of the minority spin.", "The remaining notes are on the crystal's structure and ground state.", "The magnetic order is undecided, since the lowest states are too close to rank with confidence.", "The Zn ions lie on a symmetry axis and, by a rough count from the net moment, may have their d level partly filled. Uniform strains that split it led to no clearly lower state, but no run started from a Jahn–Teller distortion that alternates from ion to ion. So r²SCAN could have missed a gap that needs such a distortion, or an order of the orbitals or charges.", "The ground state's Fermi level lies about 0.2 eV below a gap of about 5.7 eV, with 1 hole between them for every 15 atoms."]}, "run_times": {"this_property": ["r²SCAN single point with band energies, 5 runs (15 atoms, 486 k-points, spin-polarised): from 13 s (bands at 50 k-points) to 56 s (bands at 320 k-points) on 16 vCPUs, summing to 2.8 min.", "BoltzTraP2, band interpolation and Boltzmann transport, 3 runs (15 atoms, 6 bands): from 3 s (50 irreducible k-points) to 3 s (290 irreducible k-points) on 4 vCPUs (Intel Xeon), summing to 9 s.", "Together these used 45 vCPU-minutes."]}}